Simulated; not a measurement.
{"material": "amorphous Zr₀.₉Si₀.₁O₁.₇₁N₀.₁₉ on monolayer WS₂", "family": "amorphous insulators on monolayer channels", "design": {"channel": "WS2", "host": "Zr", "guest": "Si", "share": 0.1, "nitrogen": 0.1}, "what": "one periodic stack of amorphous Zr₀.₉Si₀.₁O₁.₇₁N₀.₁₉ and monolayer WS₂, with two interfaces", "formula": "W12Zr35H8N8O70S24Si4", "method": "A stack is periodic, with one perfect trigonal prismatic sheet of 12 formula units between the two faces of a film of the insulator. The film was melted and quenched alone by the learned potential PET-MAD, with every mass set to 25 u, and four hydrogens on each face, which extra anions balance (two H₂O in an oxide). Restraints kept it within 21 Å, the anions apart, and each hydrogen on an anion near its face. That potential, with D3's dispersion, laid the sheet on the film and set the stack's height. Then r²SCAN+rVV10 relaxed its atoms for up to about eight steps at Γ, and r²SCAN at one other k-point lined up the sheet and the film's middle by the potentials at their atoms. The insulator's edges are medians over 6 cells of the glass alone, which PET-MAD quenched and r²SCAN relaxed. They are from PBE0 with 1/ε∞ of exact exchange, in one snapshot of PET-MAD's zero-point and 300 K vibrations. The sheet is cut from the 2H crystal, as r²SCAN+rVV10 relaxes that. Its edges are the free sheet's in HSE06, each moved as spin–orbit coupling moves r²SCAN's. The code is our DFT code, but for the crystal, the spin–orbit shifts and the glass's ε∞, which are VASP's.", "check_against_measurements": {"summary": "This method failed its check, against 20 barriers for holes by photoemission on MoS₂ and WS₂ of one or more layers. A change of insulator was 1.31 eV off (root mean square), where 0.5 was allowed and predicting no change gives 1.28. The values were 1.0 eV off, and the worst, one each of TiO₂ and ZnO, 2.5 eV. Three changes of channel on silica were 0.95 eV off, against 0.57. Six conduction edges by internal photoemission were from 0.4 eV too low to 1.4 eV too high. These figures are from before hydrogen was tethered to the anions in the melt. The channel's gap, which the barrier for electrons subtracts, is unchecked, as are the density, the permittivity and the bonds.", "properties": {}}, "caveats": ["The barriers rest on the dipoles of the film's faces, which the potential and the assumed amount of hydrogen set, and the standard errors leave that out. The potential feels no long-range field, and nothing keeps a film unpolarised. So a stack's barriers are for the film's middle, between faces whose own can differ by 2 eV. An insulator that is grown on a sheet may meet it quite differently, and its screening of the sheet's gap isn't included.", "A stack has a gap if r²SCAN gives it over 0.3 eV at its one k-point. The others are averaged in, and the mean is unsound if they are the majority.", "By our own rule, a cell is partly crystallised if its cations' strongest Bragg peak is over half a perfect crystal's. Glassy ones have 0.15 to 0.4 of it, and some lie between.", "The hybrid's gaps of these glasses can miss those of real films by about 2 eV either way. Silica's is 9.9 eV against a measured 8.9 (Afanas'ev and Stesmans, 2000).", "The quick quench leaves defects in some films, such as molecules of water, or silicon with under four anions."], "against_photoemission": "This very pair wasn't compared. In the check's ZrO₂ on monolayer WS₂, the barrier for holes is 0.57 eV below one group's measured value. Nitrogen moves the valence edge, and this design may miss by another amount.", "this_stack": {"electron_barrier_ev": 1.272, "hole_barrier_ev": 1.786, "r2scan_gap_at_one_k_point_ev": 2.404}, "mean_of_all_stacks": {"electron_barrier_ev": 1.427, "hole_barrier_ev": 1.63, "percent_with_a_gap": 100.0}, "partly_crystallised": false, "strongest_bragg_peak_of_the_cations": 0.195, "closest_pair_across_without_hydrogen": {"atoms": "S–O", "angstrom": 2.91}, "hydrogens_on_no_anion": 0, "oxygens_with_two_or_more_hydrogens": 0, "silicons_with_under_four_anions": 0, "quench_ps": 14.7, "structure_from_learned_potential": {"lattice_angstrom": [[10.97, 0.0, 0.0], [-5.485, 9.5, 0.0], [0.0, 0.0, 23.88]], "sites_fractional": [["W", 0.1446, 0.6458, 0.0596], ["S", 0.8127, 0.3118, 0.9953], ["S", 0.8111, 0.3116, 0.1254], ["W", 0.3101, 0.9775, 0.0607], ["S", 0.9776, 0.6434, 0.9938], ["S", 0.9778, 0.6458, 0.1248], ["W", 0.1448, 0.1451, 0.06], ["S", 0.8114, 0.8114, 0.9926], ["S", 0.8108, 0.8111, 0.1223], ["W", 0.3129, 0.4788, 0.0598], ["S", 0.9787, 0.1462, 0.9947], ["S", 0.977, 0.1437, 0.1251], ["W", 0.4784, 0.8115, 0.059], ["S", 0.1453, 0.4783, 0.9953], ["S", 0.1457, 0.4795, 0.1249], ["W", 0.478, 0.3116, 0.0603], ["S", 0.1455, 0.9793, 0.9942], ["S", 0.1426, 0.9776, 0.1253], ["W", 0.644, 0.6443, 0.0583], ["S", 0.3123, 0.3114, 0.9947], ["S", 0.3115, 0.3121, 0.1255], ["W", 0.8111, 0.9781, 0.0585], ["S", 0.4771, 0.6445, 0.9933], ["S", 0.4799, 0.6466, 0.1246], ["W", 0.6446, 0.1445, 0.0598], ["S", 0.3107, 0.8123, 0.9942], ["S", 0.3123, 0.8111, 0.1253], ["W", 0.8114, 0.4782, 0.0597], ["S", 0.4754, 0.1435, 0.9962], ["S", 0.4785, 0.145, 0.1259], ["W", 0.9781, 0.8114, 0.0586], ["S", 0.6444, 0.4756, 0.9939], ["S", 0.6452, 0.4797, 0.1248], ["W", 0.9782, 0.3114, 0.0604], ["S", 0.644, 0.9786, 0.9934], ["S", 0.6455, 0.9781, 0.1241], ["O", 0.5898, 0.0055, 0.6524], ["O", 0.8393, 0.436, 0.5311], ["Zr", 0.2958, 0.9084, 0.8457], ["O", 0.1418, 0.9137, 0.5779], ["O", 0.0071, 0.0138, 0.407], ["Zr", 0.9525, 0.9577, 0.7469], ["O", 0.2095, 0.3477, 0.4268], ["Si", 0.8163, 0.6444, 0.3727], ["O", 0.3635, 0.1102, 0.3998], ["O", 0.0778, 0.8804, 0.7672], ["N", 0.806, 0.8293, 0.2532], ["Zr", 0.5045, 0.0561, 0.7207], ["O", 0.5405, 0.8717, 0.356], ["O", 0.6892, 0.4834, 0.3783], ["O", 0.5954, 0.736, 0.8571], ["Zr", 0.9532, 0.4488, 0.691], ["O", 0.0116, 0.4949, 0.4131], ["O", 0.3901, 0.1996, 0.7521], ["Zr", 0.9784, 0.2173, 0.8221], ["Zr", 0.0949, 0.0636, 0.5482], ["O", 0.4988, 0.672, 0.744], ["O", 0.8437, 0.9887, 0.6806], ["O", 0.1973, 0.4715, 0.5234], ["Zr", 0.6912, 0.4868, 0.4794], ["O", 0.4267, 0.4978, 0.5721], ["O", 0.1294, 0.2163, 0.8778], ["O", 0.3347, 0.9005, 0.7646], ["O", 0.9349, 0.5892, 0.7437], ["O", 0.4049, 0.6002, 0.4078], ["O", 0.2279, 0.1249, 0.4844], ["O", 0.7802, 0.6309, 0.5536], ["O", 0.8634, 0.68, 0.4396], ["O", 0.637, 0.1981, 0.7735], ["Zr", 0.6391, 0.3364, 0.8278], ["Zr", 0.143, 0.7829, 0.7147], ["O", 0.7919, 0.1303, 0.8709], ["O", 0.637, 0.2698, 0.4429], ["O", 0.2155, 0.4292, 0.6432], ["Zr", 0.2076, 0.1685, 0.3978], ["Zr", 0.967, 0.6623, 0.5892], ["Zr", 0.4389, 0.1607, 0.4888], ["O", 0.1366, 0.7176, 0.8617], ["Zr", 0.6698, 0.2847, 0.5958], ["N", 0.6178, 0.4625, 0.7517], ["O", 0.4862, 0.3816, 0.8532], ["O", 0.8071, 0.49, 0.6429], ["N", 0.497, 0.997, 0.4733], ["O", 0.4147, 0.3959, 0.6752], ["Zr", 0.5307, 0.2771, 0.3633], ["O", 0.3775, 0.3169, 0.341], ["O", 0.2568, 0.2207, 0.5953], ["O", 0.9447, 0.6666, 0.3343], ["O", 0.1471, 0.494, 0.328], ["O", 0.104, 0.6481, 0.5353], ["O", 0.2868, 0.0778, 0.8609], ["O", 0.1182, 0.2434, 0.3353], ["Zr", 0.0151, 0.4597, 0.4934], ["O", 0.481, 0.9384, 0.87], ["Si", 0.4953, 0.3303, 0.7117], ["Zr", 0.5299, 0.5652, 0.8086], ["O", 0.4614, 0.3629, 0.4546], ["O", 0.4443, 0.7281, 0.5186], ["O", 0.9736, 0.7744, 0.6636], ["O", 0.9059, 0.9043, 0.5214], ["Zr", 0.5243, 0.9428, 0.5552], ["Zr", 0.2552, 0.6188, 0.589], ["N", 0.446, 0.0915, 0.5718], ["O", 0.6736, 0.8844, 0.5878], ["Zr", 0.6152, 0.8266, 0.6862], ["N", 0.3183, 0.4393, 0.7908], ["Zr", 0.3173, 0.4647, 0.3394], ["Zr", 0.3772, 0.4862, 0.4792], ["Zr", 0.3015, 0.5399, 0.7225], ["O", 0.9955, 0.1636, 0.5733], ["Zr", 0.722, 0.1306, 0.4483], ["Si", 0.2994, 0.9631, 0.6023], ["N", 0.5514, 0.1674, 0.2991], ["N", 0.0968, 0.6098, 0.6438], ["O", 0.6956, 0.9295, 0.4508], ["O", 0.7518, 0.7496, 0.3626], ["Zr", 0.0154, 0.5441, 0.821], ["Zr", 0.4512, 0.8085, 0.4341], ["O", 0.6276, 0.2234, 0.896], ["O", 0.933, 0.2529, 0.4649], ["O", 0.8006, 0.1812, 0.37], ["O", 0.0426, 0.4049, 0.8709], ["Zr", 0.8264, 0.0966, 0.6143], ["O", 0.5706, 0.8945, 0.248], ["Zr", 0.6293, 0.783, 0.2973], ["O", 0.8397, 0.274, 0.6443], ["O", 0.9661, 0.3522, 0.7663], ["Zr", 0.2855, 0.2371, 0.8174], ["O", 0.6069, 0.6221, 0.4828], ["Zr", 0.8397, 0.8661, 0.4434], ["O", 0.663, 0.6739, 0.6488], ["Zr", 0.4642, 0.9479, 0.2963], ["O", 0.7135, 0.1418, 0.5493], ["O", 0.0982, 0.1642, 0.7675], ["N", 0.2513, 0.8099, 0.2858], ["O", 0.6001, 0.9394, 0.7544], ["O", 0.4659, 0.5921, 0.2885], ["O", 0.325, 0.8317, 0.5874], ["O", 0.4148, 0.6979, 0.6505], ["Zr", 0.1292, 0.6676, 0.3477], ["Zr", 0.777, 0.6239, 0.7039], ["Si", 0.3231, 0.3759, 0.6186], ["O", 0.859, 0.0012, 0.8102], ["O", 0.2647, 0.769, 0.4069], ["O", 0.7672, 0.7676, 0.7516], ["Zr", 0.6432, 0.9272, 0.8357], ["O", 0.2952, 0.9648, 0.6701], ["Zr", 0.6325, 0.6877, 0.5657], ["O", 0.8255, 0.4886, 0.8475], ["O", 0.5752, 0.3485, 0.5419], ["O", 0.176, 0.6155, 0.7504], ["Zr", 0.0042, 0.3078, 0.3795], ["O", 0.5556, 0.2519, 0.6703], ["H", 0.831, 0.8753, 0.2151], ["H", 0.8856, 0.8159, 0.267], ["H", 0.2115, 0.8001, 0.2463], ["H", 0.642, 0.2142, 0.276], ["H", 0.7467, 0.1829, 0.8866], ["H", 0.1021, 0.1402, 0.9041], ["H", 0.5566, 0.1244, 0.8978], ["H", 0.0879, 0.4231, 0.9072]]}, "structure_after_r2scan": {"lattice_angstrom": [[10.97, 0.0, 0.0], [-5.485, 9.5, 0.0], [0.0, 0.0, 23.88]], "sites_fractional": [["W", 0.1562, 0.5973, 0.0644], ["S", 0.8234, 0.2644, 0.999], ["S", 0.8228, 0.2637, 0.1302], ["W", 0.3221, 0.9293, 0.0651], ["S", 0.9892, 0.5961, 0.9983], ["S", 0.9893, 0.5975, 0.13], ["W", 0.157, 0.0972, 0.0642], ["S", 0.8224, 0.7626, 0.9975], ["S", 0.8226, 0.7628, 0.129], ["W", 0.3234, 0.4303, 0.0643], ["S", 0.9899, 0.0971, 0.9986], ["S", 0.9892, 0.0965, 0.1294], ["W", 0.4895, 0.7636, 0.064], ["S", 0.1565, 0.4308, 0.9989], ["S", 0.1565, 0.4304, 0.13], ["W", 0.4895, 0.2636, 0.0646], ["S", 0.1569, 0.9302, 0.9984], ["S", 0.1544, 0.9294, 0.1301], ["W", 0.656, 0.5968, 0.0638], ["S", 0.324, 0.2639, 0.9984], ["S", 0.3229, 0.2637, 0.1302], ["W", 0.8224, 0.9292, 0.0634], ["S", 0.4891, 0.5967, 0.9981], ["S", 0.4902, 0.5975, 0.1299], ["W", 0.6564, 0.0968, 0.0643], ["S", 0.3224, 0.7639, 0.9986], ["S", 0.3232, 0.7629, 0.1303], ["W", 0.8226, 0.4304, 0.0644], ["S", 0.4876, 0.0951, 0.0], ["S", 0.4898, 0.0966, 0.1306], ["W", 0.989, 0.7631, 0.0636], ["S", 0.6559, 0.4298, 0.9986], ["S", 0.6561, 0.4309, 0.1301], ["W", 0.9894, 0.264, 0.0644], ["S", 0.6557, 0.9303, 0.9978], ["S", 0.6568, 0.9298, 0.1293], ["O", 0.5896, 0.0258, 0.6494], ["O", 0.8205, 0.4192, 0.5184], ["Zr", 0.2905, 0.9184, 0.8423], ["O", 0.136, 0.9346, 0.574], ["O", 0.0102, 0.0233, 0.4373], ["Zr", 0.9536, 0.961, 0.7418], ["O", 0.2186, 0.3774, 0.4223], ["Si", 0.8139, 0.6606, 0.3697], ["O", 0.3551, 0.1291, 0.4008], ["O", 0.0903, 0.9007, 0.7706], ["N", 0.8174, 0.8901, 0.2528], ["Zr", 0.5, 0.0692, 0.7185], ["O", 0.5587, 0.9027, 0.3577], ["O", 0.6831, 0.5007, 0.3711], ["O", 0.5954, 0.7485, 0.8545], ["Zr", 0.9592, 0.4655, 0.6883], ["O", 0.0279, 0.5221, 0.4113], ["O", 0.384, 0.2067, 0.7492], ["Zr", 0.9713, 0.2214, 0.817], ["Zr", 0.0766, 0.0731, 0.5375], ["O", 0.5043, 0.679, 0.7406], ["O", 0.837, 0.9944, 0.6772], ["O", 0.1937, 0.4852, 0.5226], ["Zr", 0.6909, 0.4963, 0.4766], ["O", 0.4215, 0.5077, 0.5704], ["O", 0.1201, 0.2177, 0.8743], ["O", 0.3345, 0.9075, 0.7614], ["O", 0.9377, 0.6025, 0.742], ["O", 0.4133, 0.628, 0.4091], ["O", 0.2434, 0.1728, 0.4876], ["O", 0.7877, 0.6268, 0.5523], ["O", 0.8583, 0.6875, 0.4372], ["O", 0.6276, 0.2004, 0.7749], ["Zr", 0.6328, 0.3402, 0.8295], ["Zr", 0.1453, 0.7977, 0.7161], ["O", 0.79, 0.1305, 0.87], ["O", 0.6275, 0.2865, 0.4384], ["O", 0.2096, 0.4454, 0.6411], ["Zr", 0.1995, 0.1853, 0.4009], ["Zr", 0.9782, 0.6987, 0.5925], ["Zr", 0.4369, 0.182, 0.488], ["O", 0.1324, 0.7259, 0.858], ["Zr", 0.669, 0.2997, 0.5934], ["N", 0.6097, 0.4688, 0.7502], ["O", 0.4839, 0.3916, 0.8528], ["O", 0.8147, 0.5094, 0.6415], ["N", 0.4942, 0.0176, 0.472], ["O", 0.4022, 0.4001, 0.6724], ["Zr", 0.5206, 0.2937, 0.3605], ["O", 0.3615, 0.3289, 0.3394], ["O", 0.2292, 0.2259, 0.5934], ["O", 0.9429, 0.6817, 0.3319], ["O", 0.1491, 0.5, 0.3232], ["O", 0.0892, 0.6559, 0.5346], ["O", 0.3045, 0.0985, 0.8601], ["O", 0.0767, 0.2105, 0.3439], ["Zr", 0.013, 0.4726, 0.4907], ["O", 0.4703, 0.9364, 0.8661], ["Si", 0.4874, 0.3393, 0.7094], ["Zr", 0.528, 0.5734, 0.8086], ["O", 0.4704, 0.3942, 0.4517], ["O", 0.4265, 0.7437, 0.5154], ["O", 0.9753, 0.8036, 0.6679], ["O", 0.8682, 0.8837, 0.5315], ["Zr", 0.5165, 0.9559, 0.5542], ["Zr", 0.2518, 0.6368, 0.5868], ["N", 0.4436, 0.1098, 0.5709], ["O", 0.662, 0.8944, 0.5876], ["Zr", 0.6052, 0.838, 0.682], ["N", 0.316, 0.4487, 0.79], ["Zr", 0.3292, 0.494, 0.3413], ["Zr", 0.3799, 0.5097, 0.4809], ["Zr", 0.3041, 0.5493, 0.7211], ["O", 0.9747, 0.1653, 0.563], ["Zr", 0.7206, 0.1561, 0.4493], ["Si", 0.294, 0.9841, 0.6003], ["N", 0.5268, 0.166, 0.3002], ["N", 0.0993, 0.6374, 0.643], ["O", 0.6922, 0.9495, 0.4525], ["O", 0.7609, 0.7769, 0.363], ["Zr", 0.012, 0.5499, 0.8197], ["Zr", 0.4557, 0.8328, 0.4325], ["O", 0.6343, 0.2324, 0.8972], ["O", 0.9369, 0.2683, 0.4596], ["O", 0.7917, 0.2116, 0.3705], ["O", 0.0338, 0.4075, 0.8687], ["Zr", 0.8193, 0.107, 0.6135], ["O", 0.5401, 0.9022, 0.2517], ["Zr", 0.6339, 0.8189, 0.2967], ["O", 0.8446, 0.2922, 0.6397], ["O", 0.9594, 0.3591, 0.7625], ["Zr", 0.2804, 0.2435, 0.8167], ["O", 0.6161, 0.6509, 0.4841], ["Zr", 0.8186, 0.8645, 0.4478], ["O", 0.6678, 0.6897, 0.6492], ["Zr", 0.4334, 0.9469, 0.3045], ["O", 0.7075, 0.1521, 0.5482], ["O", 0.0962, 0.1696, 0.7659], ["N", 0.2306, 0.8101, 0.2763], ["O", 0.589, 0.945, 0.7499], ["O", 0.4847, 0.6189, 0.2932], ["O", 0.3141, 0.8494, 0.5833], ["O", 0.4071, 0.7159, 0.649], ["Zr", 0.1242, 0.6761, 0.3405], ["Zr", 0.7727, 0.6282, 0.7054], ["Si", 0.3114, 0.3844, 0.6149], ["O", 0.8477, 0.0131, 0.7986], ["O", 0.2901, 0.8106, 0.3855], ["O", 0.7832, 0.771, 0.7574], ["Zr", 0.6381, 0.9364, 0.8315], ["O", 0.2888, 0.9793, 0.668], ["Zr", 0.6665, 0.7149, 0.5656], ["O", 0.8203, 0.4959, 0.8432], ["O", 0.5713, 0.3635, 0.5404], ["O", 0.1726, 0.6188, 0.7476], ["Zr", 0.9981, 0.3217, 0.3758], ["O", 0.556, 0.268, 0.6684], ["H", 0.849, 0.9513, 0.2181], ["H", 0.8959, 0.8712, 0.264], ["H", 0.1986, 0.8022, 0.2358], ["H", 0.6181, 0.2057, 0.2774], ["H", 0.7461, 0.1835, 0.8871], ["H", 0.0911, 0.1583, 0.9072], ["H", 0.5505, 0.1422, 0.9027], ["H", 0.085, 0.4205, 0.9033]]}, "definitions": "The barrier for holes is the channel's valence edge less the insulator's, and that for electrons is the insulator's conduction edge less the channel's. By our own rule, the glass's valence edge passes over one filled level for every 20 anions, which in oxides usually puts it 0.2 to 0.7 eV under the highest, and with nitrogen can put it further. Its conduction edge passes over up to as many empty levels that are spread over fewer than ten atoms.", "run_times": ["r²SCAN and HSE06 on the channel in our DFT code, 2 runs (3 to 12 atoms): 22 to 28 s each on 16 vCPUs (AMD EPYC, Intel Xeon).", "melt, quench and vibrations of the glass with PET-MAD, 6 runs (102 atoms): 2,022 to 2,582 s each on 4 vCPUs (AMD EPYC).", "r²SCAN relaxation of the glass in our DFT code, 6 runs (102 atoms): 144 to 319 s each on 16 vCPUs (AMD EPYC, Intel Xeon).", "levels of the glass in our DFT code, once with HSE06 and twice with dielectric-dependent PBE0, 6 runs (102 atoms): 202 to 369 s each on 16 vCPUs (AMD EPYC).", "melt and quench of the film with PET-MAD, 16 runs (125 atoms): 2,022 to 3,255 s each on 4 vCPUs (AMD EPYC).", "relaxation of the sheet on the film with PET-MAD and D3, 16 runs (161 atoms): 455 to 691 s each on 4 vCPUs (AMD EPYC).", "r²SCAN+rVV10 relaxation of the stack in our DFT code, 16 runs (161 atoms): 67 to 342 s each on 16 vCPUs (AMD EPYC, Intel Xeon)."]}